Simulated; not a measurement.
{"formula": "LaNbO4", "space_group": "I4_1/a", "property": "relaxed structure and ground state", "method": {"name": "BLYP", "program": "dft", "in_general": "The crystal is relaxed with density functional theory in a plane-wave PAW code, using BLYP, a GGA functional, with spin. DFT starts from a learned potential's guess (PET-MAD or PET-OMat) where that lies near the starting structure, and from the starting structure too where the guess goes far. A few collinear magnetic orders are tried wherever a moment survives, and the relaxation keeps the starting symmetry unless such an order lowers it. All this is at 0 K, for perfectly ordered crystals, without zero-point energy, spin–orbit coupling, a Hubbard U or long-range dispersion forces."}, "structure": {"origin_choice": 2, "cell": {"a": 5.492, "c": 11.924}, "sites": [["La", "4a", 0, 0.25, 0.125], ["Nb", "4b", 0, 0.25, 0.625], ["O", "16f", 0.1547, 0.0032, 0.7087]], "relaxed_in": "BLYP", "starting_structure": "a measured one from the Crystallography Open Database", "before_relaxation": {"space_group": "C2/c", "cell": {"a": 7.358, "b": 11.542, "c": 5.216, "beta": 130.93}, "sites": [["La", "4e", 0, 0.1294, 0.25], ["Nb", "4e", 0, 0.6037, 0.25], ["O", "8f", 0.1442, 0.2964, 0.6553], ["O", "8f", 0.2359, 0.4661, 0.1838]]}}, "values": {"volume_Å3_per_atom": 14.99, "density_g_per_cm3": 5.46, "formation_energy_eV_per_atom": -3.326, "band_gap_eV": 4.08, "least_direct_gap_eV": 4.17, "magnetic_order": "none"}, "measured": ["The calculation began from the structure of COD 1525401 (Physica Status Solidi, Sectio A: Applied Research 50, 695, 1978)."], "notes_on_the_results": {"notes": ["Relaxed LaNbO₄: space group I4_1/a, 12 atoms in the primitive cell, 14.99 Å³ per atom, 5.46 g/cm³", "The crystal began in space group C2/c with 12 atoms in the primitive cell, and ended within 0.03 Å of this higher symmetry.", "Neighbours: La has 8 O (4 at 2.55 and 4 at 2.57 Å) [LaO₈ triangular dodecahedron]. Nb has 4 O at 1.89 Å [NbO₄ tetrahedron, angles 106 to 116°]. O has 1 Nb at 1.89 Å and 2 La at 2.55 and 2.57 Å. The shortest La–Nb distance is 3.88 Å.", "Formation energy: −3.326 eV per atom, from double hcp La (space group P6_3/mmc), bcc Nb (space group Im-3m) and O₂ molecules.", "Magnetism: no moments survive from a start with parallel spins.", "Band gap (BLYP): 4.08 eV, indirect, from a point near k = (0, 0, 0.5) to a point near k = (0.39, 0.5, 0). The least direct gap is 4.17 eV, at a point near k = (0, 0, 0.83). Here k is in the reciprocal axes of the conventional cell."]}, "run_times": {"this_calculation": ["BLYP single point (12 atoms, 60 k-points, spin-polarised): 8 s on 4 vCPUs (Intel Xeon).", "BLYP relaxation, 2 runs (12 atoms, 60 k-points): 9 s (6 steps) and 15 s (8 steps) on 4 vCPUs.", "BLYP relaxation (12 atoms, 200 k-points, 2 steps): 5 s on 16 vCPUs (AMD EPYC).", "BLYP single point with band energies, 3 runs (12 atoms, 60 k-points): from 5 s (bands at 9 k-points) to 12 s (bands at 95 k-points) on 4 vCPUs (Intel Xeon), summing to 25 s.", "Together these used 5.1 vCPU-minutes."]}}